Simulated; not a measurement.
{"formula": "Mn2GaAl", "space_group": "Pmmm", "property": "Bader charges", "method": {"name": "r²SCAN, with Bader's analysis of the density", "program": "our DFT code", "known_error": "In our tests on over 100 crystals, our DFT code's and VASP's mean charges of an element differed by 0.01 e in the median, and by about 0.3 e at most, in perchlorates, where our DFT code's match a calculation with all the electrons."}, "notes": ["A Bader charge is not an oxidation state: in a salt it's usually smaller, and in an alloy it also counts how the atoms share the space.", "Our own script averages the atoms' charges, and gives any maximum of the density on a bond between two like atoms of a non-metal or metalloid to those atoms.", "Electrons between the atoms, as in an electride, count as an atom's unless the density has a maximum there.", "The remaining notes are on the crystal's structure and ground state.", "r²SCAN can give a metal moments that are too large, or that the real one lacks, and can choose the wrong order.", "r²SCAN's large moments on Mn made several metals' volumes over 5% too large in our tests."], "values": {"mean_charges_e": {"Mn": -0.06, "Ga": -0.52, "Al": 0.64}, "mean_basin_volumes_Å3": {"Mn": 14.1, "Ga": 16.3, "Al": 11.6}}, "structure": {"cell": {"a": 2.784, "b": 3.63, "c": 5.54}, "sites": [["Mn", "2q", 0, 0, 0.2501], ["Ga", "1f", 0.5, 0.5, 0], ["Al", "1h", 0.5, 0.5, 0.5]], "relaxed_in": "r²SCAN", "starting_structure": "a calculated one from the Alexandria database"}, "ground_state": {"method": "r²SCAN", "program": "our DFT code", "energy_above_hull_meV_per_atom": 0, "magnetic_order": "antiferromagnetic"}, "notes_on_the_results": {"notes": ["The remaining notes are on the crystal's structure and ground state.", "The crystal's relaxation began in space group P4/mmm with 4 atoms in the primitive cell, and didn't keep that symmetry."]}, "run_times": {"this_property": ["Our DFT code, r²SCAN single point with Bader charges (8 atoms, 780 k-points, spin-polarised): 17 s on 16 vCPUs (AMD EPYC)."]}}